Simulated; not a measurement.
{"formula": "Sc3IrCu2", "space_group": "P-3m1", "property": "orbital make-up of the electronic states", "method": {"name": "r²SCAN, with Löwdin's projections of the states", "program": "our DFT code", "known_error": "In our tests on 61 crystals, our DFT code and VASP agreed within 0.05 eV on a centre and 1 point on a share nine times in ten, but another choice of orbitals often changes a share by 10 to 60% of itself, and typically moves a centre by 0.1 eV, or by 0.3 for an early metal's d and 0.7 for a metal's p."}, "notes": ["Our DFT code projects the states on free atoms' orbitals, made orthogonal by Löwdin's method, and our own script averages over energy, so counts and shares are approximate.", "A shell's centre is the mean energy of the middle 80% of its filled states, over all its element's atoms, and its marks are the means around their 10% and 90% points. Its count includes its share of the bonds, so a formally empty shell has one too.", "Energies are from the Fermi level, and states are counted down to −12 eV, or −17 for Sc 3d. A shell may have gaps between its marks, so its centre is a mean and needn't be a level. Weight in a distant band can pull a mark far out, and the centre too.", "Densities of states are of both spins, and are converged to about 5%, except beside narrow peaks and in dips. Those at the Fermi level are averaged over about 0.1 eV, so beside a steep edge they take in its tail.", "The rest of the states lies in shells that aren't named, such as most elements' outer s, or in no orbital, as between the atoms. Most metals' empty p shells aren't projected on, so their neighbours' counts and shares take in part of that weight.", "The d shell of Sc is wide enough to take in part of the neighbours' states, so its weight in the filled states and at the Fermi level can be too high.", "These states are calculated without spin–orbit coupling, which would split Ir 5d."], "values": {"filled_shells": {"Sc 3d": {"electrons_per_atom": 1.9, "centre_eV": -2.29, "lower_mark_eV": -4.4, "upper_mark_eV": -0.3}, "Ir 5d": {"electrons_per_atom": 8.1, "centre_eV": -2.98, "lower_mark_eV": -4.1, "upper_mark_eV": -2.0}, "Cu 3d": {"electrons_per_atom": 9.7, "centre_eV": -3.34, "lower_mark_eV": -3.9, "upper_mark_eV": -2.5}}, "states_at_the_fermi_level_per_eV_per_atom": 0.59, "mean_states_per_eV_per_atom_in_ranges_from_the_fermi_level": {"−1.5 to 0 eV": 0.47, "−0.3 to 0 eV": 0.6, "0 to 0.3 eV": 0.61, "0 to 1.5 eV": 0.69}, "shares_at_the_fermi_level_percent": {"Sc 3d": 54, "Cu 3d": 7, "Ir 5d": 6, "the rest": 33}, "states_at_the_fermi_level_per_eV_per_atom_of_its_element": {"Sc 3d": 0.63, "Ir 5d": 0.2, "Cu 3d": 0.12}}, "structure": {"cell": {"a": 4.561, "c": 11.196}, "sites": [["Sc", "2c", 0, 0, 0.2476], ["Sc", "2d", "1/3", "2/3", 0.0833], ["Sc", "2d", "1/3", "2/3", 0.586], ["Ir", "2d", "1/3", "2/3", 0.8338], ["Cu", "1a", 0, 0, 0], ["Cu", "1b", 0, 0, 0.5], ["Cu", "2d", "1/3", "2/3", 0.3335]], "relaxed_in": "r²SCAN", "starting_structure": "a calculated one from the Alexandria database"}, "ground_state": {"method": "r²SCAN", "program": "our DFT code", "energy_above_hull_meV_per_atom": 0, "magnetic_order": "none"}, "notes_on_the_results": {"notes": ["Within 1.5 eV of the Fermi level the density of states, per eV and atom and averaged over about 0.1 eV, is highest (1.02) at the upper end of that range. Within 1.5 eV of the Fermi level it is lowest (0.18) at −1.35 eV."]}, "run_times": {"this_property": ["Our DFT code, r²SCAN single point with density of states (12 atoms, 324 k-points, 1,734-point k-mesh for the density of states): 29 s on 16 vCPUs (AMD EPYC)."]}}